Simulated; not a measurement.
{"formula": "C8H24FeGe4N2S10", "space_group": "I-4", "property": "infrared spectrum", "method": {"name": "r²SCAN+rVV10, from the harmonic vibrations at Γ and the Born charges, with those charges from Berry phases, and with the electronic permittivity in HSE06", "program": "dft", "known_error": "In our tests of r²SCAN on 200 measured infrared and Raman lines of 41 crystals, half of the frequencies were within 1.6% and nine in ten within 7%, soft ones worst, but no intensity was compared with a measurement; none of those tests was on a magnet."}, "notes": ["In our tests HSE06's electronic permittivity was 5% below the measured one in MnO, and 7 to 25% below PBEsol+U's in four oxides.", "By symmetry, the optical modes are 34A, seen in Raman spectra alone; and 36B + 37E, seen in both Raman and infrared spectra.", "Only a few kinds of bond are examined in naming a mode's motion, so it may also stretch others.", "The lines are at their harmonic, transverse frequencies. Stability away from Γ wasn't calculated. Intensities are areas, averaged over directions and for a mole of the formula as it's written. A relative one has the largest as 100, and is null where symmetry forbids the line. Brackets give the direction of the field that is absorbed. Only the main shares of the kinetic energy are given.", "Harmonic stretches of bonds to H lie several per cent above the real ones.", "The remaining notes are on the crystal's structure and ground state.", "Without a U, the gap in r²SCAN+rVV10 of a compound with moments on an open d shell can be several times too narrow.", "r²SCAN+rVV10 can choose the wrong magnetic order, or give one to a crystal that really has none."], "caution": "Some of these results are doubtful; see the notes after them.", "values": {"infrared_active_lines": 73, "strongest_line_cm-1": 383, "its_intensity_km_per_mol": 1483, "total_intensity_km_per_mol": 4967, "highest_polar_longitudinal_frequency_cm-1": 3176, "lines": [{"frequency_cm-1": 32, "symmetry": "E (⊥ c)", "relative_intensity": 0, "raman_active": true, "kinetic_energy": "C 42%, S 23%, H 21%"}, {"frequency_cm-1": 44, "symmetry": "A", "relative_intensity": null, "raman_active": true, "kinetic_energy": "C 59%, H 30%", "motion": "turns C₄H₁₂N groups"}, {"frequency_cm-1": 60, "symmetry": "E (⊥ c)", "relative_intensity": 0, "raman_active": true, "kinetic_energy": "S 45%, Ge 25%, C 18%"}, {"frequency_cm-1": 71, "symmetry": "B (∥ c)", "relative_intensity": 2, "raman_active": true, "kinetic_energy": "C 50%", "motion": "shifts C₄H₁₂N groups"}, {"frequency_cm-1": 80, "symmetry": "E (⊥ c)", "relative_intensity": 4, "raman_active": true, "kinetic_energy": "C 50%, H 16%", "motion": "shifts C₄H₁₂N groups"}, {"frequency_cm-1": 82, "symmetry": "A", "relative_intensity": null, "raman_active": true, "kinetic_energy": "S 49%, Ge 38%"}, {"frequency_cm-1": 96, "symmetry": "E (⊥ c)", "relative_intensity": 0, "raman_active": true, "kinetic_energy": "S 69%"}, {"frequency_cm-1": 106, "symmetry": "B (∥ c)", "relative_intensity": 0, "raman_active": true, "kinetic_energy": "S 29%, C 24%, Ge 16%"}, {"frequency_cm-1": 107, "symmetry": "A", "relative_intensity": null, "raman_active": true, "kinetic_energy": "S 57%, Ge 42%"}, {"frequency_cm-1": 108, "symmetry": "E (⊥ c)", "relative_intensity": 2, "raman_active": true, "kinetic_energy": "S 51%, Fe 19%"}, {"frequency_cm-1": 112, "symmetry": "B (∥ c)", "relative_intensity": 0, "raman_active": true, "kinetic_energy": "S 53%, Ge 35%"}, {"frequency_cm-1": 118, "symmetry": "A", "relative_intensity": null, "raman_active": true, "kinetic_energy": "S 65%, Ge 24%"}, {"frequency_cm-1": 118, "symmetry": "E (⊥ c)", "relative_intensity": 0, "raman_active": true, "kinetic_energy": "C 48%, S 24%, H 20%"}, {"frequency_cm-1": 118, "symmetry": "B (∥ c)", "relative_intensity": 0, "raman_active": true, "kinetic_energy": "C 29%, Ge 21%, H 20%"}, {"frequency_cm-1": 129, "symmetry": "B (∥ c)", "relative_intensity": 3, "raman_active": true, "kinetic_energy": "S 70%, Fe 20%"}, {"frequency_cm-1": 132, "symmetry": "A", "relative_intensity": null, "raman_active": true, "kinetic_energy": "S 61%, Ge 17%, C 15%"}, {"frequency_cm-1": 133, "symmetry": "A", "relative_intensity": null, "raman_active": true, "kinetic_energy": "C 43%, S 31%, H 19%", "motion": "turns C₄H₁₂N groups"}, {"frequency_cm-1": 135, "symmetry": "E (⊥ c)", "relative_intensity": 3, "raman_active": true, "kinetic_energy": "S 49%, Ge 41%"}, {"frequency_cm-1": 146, "symmetry": "E (⊥ c)", "relative_intensity": 0, "raman_active": true, "kinetic_energy": "C 52%, H 17%"}, {"frequency_cm-1": 155, "symmetry": "E (⊥ c)", "relative_intensity": 4, "raman_active": true, "kinetic_energy": "S 43%, Ge 27%, Fe 16%"}, {"frequency_cm-1": 157, "symmetry": "B (∥ c)", "relative_intensity": 1, "raman_active": true, "kinetic_energy": "S 39%, Ge 33%, Fe 17%"}, {"frequency_cm-1": 161, "symmetry": "B (∥ c)", "relative_intensity": 0, "raman_active": true, "kinetic_energy": "H 77%", "motion": "bends C₄H₁₂N groups"}, {"frequency_cm-1": 185, "symmetry": "A", "relative_intensity": null, "raman_active": true, "kinetic_energy": "Ge 59%, S 40%"}, {"frequency_cm-1": 195, "symmetry": "E (⊥ c)", "relative_intensity": 4, "raman_active": true, "kinetic_energy": "S 71%, Ge 26%"}, {"frequency_cm-1": 197, "symmetry": "B (∥ c)", "relative_intensity": 3, "raman_active": true, "kinetic_energy": "S 77%, Ge 22%"}, {"frequency_cm-1": 253, "symmetry": "A", "relative_intensity": null, "raman_active": true, "kinetic_energy": "S 85%"}, {"frequency_cm-1": 266, "symmetry": "B (∥ c)", "relative_intensity": 3, "raman_active": true, "kinetic_energy": "S 73%, Fe 23%", "motion": "stretches Fe–S"}, {"frequency_cm-1": 275, "symmetry": "A", "relative_intensity": null, "raman_active": true, "kinetic_energy": "H 94%", "motion": "bends C₄H₁₂N groups"}, {"frequency_cm-1": 282, "symmetry": "E (⊥ c)", "relative_intensity": 1, "raman_active": true, "kinetic_energy": "H 91%", "motion": "bends C₄H₁₂N groups"}, {"frequency_cm-1": 286, "symmetry": "B (∥ c)", "relative_intensity": 0, "raman_active": true, "kinetic_energy": "H 99%", "motion": "bends C₄H₁₂N groups"}, {"frequency_cm-1": 299, "symmetry": "E (⊥ c)", "relative_intensity": 17, "raman_active": true, "kinetic_energy": "S 56%, Fe 38%", "motion": "stretches Fe–S"}, {"frequency_cm-1": 339, "symmetry": "A", "relative_intensity": null, "raman_active": true, "kinetic_energy": "S 96%", "motion": "stretches Ge–S"}, {"frequency_cm-1": 340, "symmetry": "E (⊥ c)", "relative_intensity": 3, "raman_active": true, "kinetic_energy": "S 89%", "motion": "stretches Ge–S"}, {"frequency_cm-1": 340, "symmetry": "B (∥ c)", "relative_intensity": 1, "raman_active": true, "kinetic_energy": "S 92%", "motion": "stretches Ge–S"}, {"frequency_cm-1": 357, "symmetry": "E (⊥ c)", "relative_intensity": 13, "raman_active": true, "kinetic_energy": "S 78%, Ge 22%", "motion": "stretches Ge–S"}, {"frequency_cm-1": 360, "symmetry": "A", "relative_intensity": null, "raman_active": true, "kinetic_energy": "H 97%", "motion": "bends C₄H₁₂N groups"}, {"frequency_cm-1": 364, "symmetry": "A", "relative_intensity": null, "raman_active": true, "kinetic_energy": "S 74%, Ge 24%", "motion": "stretches Ge–S"}, {"frequency_cm-1": 365, "symmetry": "B (∥ c)", "relative_intensity": 0, "raman_active": true, "kinetic_energy": "C 61%, H 38%", "motion": "bends C₄H₁₂N groups"}, {"frequency_cm-1": 369, "symmetry": "E (⊥ c)", "relative_intensity": 0, "raman_active": true, "kinetic_energy": "H 97%", "motion": "bends C₄H₁₂N groups"}, {"frequency_cm-1": 373, "symmetry": "B (∥ c)", "relative_intensity": 29, "raman_active": true, "kinetic_energy": "S 62%, Ge 38%", "motion": "stretches Ge–S"}, {"frequency_cm-1": 379, "symmetry": "A", "relative_intensity": null, "raman_active": true, "kinetic_energy": "C 46%, H 28%, S 18%", "motion": "bends C₄H₁₂N groups"}, {"frequency_cm-1": 381, "symmetry": "B (∥ c)", "relative_intensity": 8, "raman_active": true, "kinetic_energy": "C 52%, H 32%", "motion": "bends C₄H₁₂N groups"}, {"frequency_cm-1": 381, "symmetry": "A", "relative_intensity": null, "raman_active": true, "kinetic_energy": "S 44%, Ge 30%, C 16%", "motion": "stretches Ge–S"}, {"frequency_cm-1": 383, "symmetry": "E (⊥ c)", "relative_intensity": 100, "raman_active": true, "kinetic_energy": "S 70%, Ge 29%", "motion": "stretches Ge–S"}, {"frequency_cm-1": 395, "symmetry": "B (∥ c)", "relative_intensity": 20, "raman_active": true, "kinetic_energy": "S 57%, Ge 27%", "motion": "stretches Ge–S"}, {"frequency_cm-1": 397, "symmetry": "A", "relative_intensity": null, "raman_active": true, "kinetic_energy": "C 62%, H 36%", "motion": "bends C₄H₁₂N groups"}, {"frequency_cm-1": 411, "symmetry": "E (⊥ c)", "relative_intensity": 25, "raman_active": true, "kinetic_energy": "S 70%, Ge 30%", "motion": "stretches Ge–S"}, {"frequency_cm-1": 415, "symmetry": "B (∥ c)", "relative_intensity": 8, "raman_active": true, "kinetic_energy": "S 69%, Ge 31%", "motion": "stretches Ge–S"}, {"frequency_cm-1": 423, "symmetry": "A", "relative_intensity": null, "raman_active": true, "kinetic_energy": "S 66%, Ge 33%", "motion": "stretches Ge–S"}, {"frequency_cm-1": 461, "symmetry": "E (⊥ c)", "relative_intensity": 0, "raman_active": true, "kinetic_energy": "C 48%, H 38%", "motion": "bends C₄H₁₂N groups"}, {"frequency_cm-1": 474, "symmetry": "B (∥ c)", "relative_intensity": 0, "raman_active": true, "kinetic_energy": "C 49%, H 37%", "motion": "bends C₄H₁₂N groups"}, {"frequency_cm-1": 480, "symmetry": "E (⊥ c)", "relative_intensity": 0, "raman_active": true, "kinetic_energy": "C 48%, H 37%", "motion": "bends C₄H₁₂N groups"}, {"frequency_cm-1": 504, "symmetry": "B (∥ c)", "relative_intensity": 0, "raman_active": true, "kinetic_energy": "C 49%, H 36%, N 16%", "motion": "bends C₄H₁₂N groups"}, {"frequency_cm-1": 772, "symmetry": "A", "relative_intensity": null, "raman_active": true, "kinetic_energy": "C 81%, H 19%", "motion": "stretches C–N symmetrically"}, {"frequency_cm-1": 797, "symmetry": "A", "relative_intensity": null, "raman_active": true, "kinetic_energy": "C 82%, H 18%", "motion": "stretches C–N symmetrically"}, {"frequency_cm-1": 973, "symmetry": "B (∥ c)", "relative_intensity": 2, "raman_active": true, "kinetic_energy": "C 40%, H 33%, N 27%", "motion": "stretches C–N antisymmetrically"}, {"frequency_cm-1": 973, "symmetry": "E (⊥ c)", "relative_intensity": 4, "raman_active": true, "kinetic_energy": "C 40%, H 32%, N 28%", "motion": "stretches C–N antisymmetrically"}, {"frequency_cm-1": 988, "symmetry": "E (⊥ c)", "relative_intensity": 7, "raman_active": true, "kinetic_energy": "C 41%, H 31%, N 28%", "motion": "stretches C–N antisymmetrically"}, {"frequency_cm-1": 988, "symmetry": "B (∥ c)", "relative_intensity": 3, "raman_active": true, "kinetic_energy": "C 40%, H 31%, N 29%", "motion": "stretches C–N antisymmetrically"}, {"frequency_cm-1": 1094, "symmetry": "A", "relative_intensity": null, "raman_active": true, "kinetic_energy": "H 82%, C 18%", "motion": "bends C₄H₁₂N groups"}, {"frequency_cm-1": 1095, "symmetry": "E (⊥ c)", "relative_intensity": 0, "raman_active": true, "kinetic_energy": "H 81%, C 18%", "motion": "bends C₄H₁₂N groups"}, {"frequency_cm-1": 1110, "symmetry": "A", "relative_intensity": null, "raman_active": true, "kinetic_energy": "H 81%, C 19%", "motion": "bends C₄H₁₂N groups"}, {"frequency_cm-1": 1117, "symmetry": "E (⊥ c)", "relative_intensity": 0, "raman_active": true, "kinetic_energy": "H 82%, C 17%", "motion": "bends C₄H₁₂N groups"}, {"frequency_cm-1": 1202, "symmetry": "B (∥ c)", "relative_intensity": 0, "raman_active": true, "kinetic_energy": "H 73%, C 26%", "motion": "bends C₄H₁₂N groups"}, {"frequency_cm-1": 1207, "symmetry": "A", "relative_intensity": null, "raman_active": true, "kinetic_energy": "H 75%, C 25%", "motion": "bends C₄H₁₂N groups"}, {"frequency_cm-1": 1217, "symmetry": "B (∥ c)", "relative_intensity": 0, "raman_active": true, "kinetic_energy": "H 73%, C 26%", "motion": "bends C₄H₁₂N groups"}, {"frequency_cm-1": 1224, "symmetry": "A", "relative_intensity": null, "raman_active": true, "kinetic_energy": "H 76%, C 24%", "motion": "bends C₄H₁₂N groups"}, {"frequency_cm-1": 1309, "symmetry": "E (⊥ c)", "relative_intensity": 0, "raman_active": true, "kinetic_energy": "H 47%, N 30%, C 23%", "motion": "bends C₄H₁₂N groups"}, {"frequency_cm-1": 1316, "symmetry": "B (∥ c)", "relative_intensity": 0, "raman_active": true, "kinetic_energy": "H 47%, N 30%, C 23%", "motion": "bends C₄H₁₂N groups"}, {"frequency_cm-1": 1324, "symmetry": "E (⊥ c)", "relative_intensity": 1, "raman_active": true, "kinetic_energy": "H 49%, N 29%, C 22%", "motion": "bends C₄H₁₂N groups"}, {"frequency_cm-1": 1327, "symmetry": "B (∥ c)", "relative_intensity": 0, "raman_active": true, "kinetic_energy": "H 49%, N 28%, C 22%", "motion": "bends C₄H₁₂N groups"}, {"frequency_cm-1": 1444, "symmetry": "E (⊥ c)", "relative_intensity": 0, "raman_active": true, "kinetic_energy": "H 88%", "motion": "bends C₄H₁₂N groups"}, {"frequency_cm-1": 1446, "symmetry": "B (∥ c)", "relative_intensity": 0, "raman_active": true, "kinetic_energy": "H 88%", "motion": "bends C₄H₁₂N groups"}, {"frequency_cm-1": 1452, "symmetry": "E (⊥ c)", "relative_intensity": 2, "raman_active": true, "kinetic_energy": "H 90%", "motion": "bends C₄H₁₂N groups"}, {"frequency_cm-1": 1452, "symmetry": "B (∥ c)", "relative_intensity": 0, "raman_active": true, "kinetic_energy": "H 90%", "motion": "bends C₄H₁₂N groups"}, {"frequency_cm-1": 1453, "symmetry": "A", "relative_intensity": null, "raman_active": true, "kinetic_energy": "H 97%", "motion": "bends C₄H₁₂N groups"}, {"frequency_cm-1": 1461, "symmetry": "E (⊥ c)", "relative_intensity": 0, "raman_active": true, "kinetic_energy": "H 96%", "motion": "bends C₄H₁₂N groups"}, {"frequency_cm-1": 1468, "symmetry": "A", "relative_intensity": null, "raman_active": true, "kinetic_energy": "H 97%", "motion": "bends C₄H₁₂N groups"}, {"frequency_cm-1": 1469, "symmetry": "A", "relative_intensity": null, "raman_active": true, "kinetic_energy": "H 97%", "motion": "bends C₄H₁₂N groups"}, {"frequency_cm-1": 1470, "symmetry": "B (∥ c)", "relative_intensity": 0, "raman_active": true, "kinetic_energy": "H 97%", "motion": "bends C₄H₁₂N groups"}, {"frequency_cm-1": 1471, "symmetry": "E (⊥ c)", "relative_intensity": 1, "raman_active": true, "kinetic_energy": "H 96%", "motion": "bends C₄H₁₂N groups"}, {"frequency_cm-1": 1484, "symmetry": "A", "relative_intensity": null, "raman_active": true, "kinetic_energy": "H 98%", "motion": "bends C₄H₁₂N groups"}, {"frequency_cm-1": 1494, "symmetry": "B (∥ c)", "relative_intensity": 0, "raman_active": true, "kinetic_energy": "H 97%", "motion": "bends C₄H₁₂N groups"}, {"frequency_cm-1": 1500, "symmetry": "A", "relative_intensity": null, "raman_active": true, "kinetic_energy": "H 84%, C 16%", "motion": "bends C₄H₁₂N groups"}, {"frequency_cm-1": 1508, "symmetry": "E (⊥ c)", "relative_intensity": 0, "raman_active": true, "kinetic_energy": "H 93%", "motion": "bends C₄H₁₂N groups"}, {"frequency_cm-1": 1509, "symmetry": "B (∥ c)", "relative_intensity": 0, "raman_active": true, "kinetic_energy": "H 93%", "motion": "bends C₄H₁₂N groups"}, {"frequency_cm-1": 1520, "symmetry": "A", "relative_intensity": null, "raman_active": true, "kinetic_energy": "H 86%", "motion": "bends C₄H₁₂N groups"}, {"frequency_cm-1": 1521, "symmetry": "B (∥ c)", "relative_intensity": 11, "raman_active": true, "kinetic_energy": "H 93%", "motion": "bends C₄H₁₂N groups"}, {"frequency_cm-1": 1527, "symmetry": "E (⊥ c)", "relative_intensity": 20, "raman_active": true, "kinetic_energy": "H 93%", "motion": "bends C₄H₁₂N groups"}, {"frequency_cm-1": 3027, "symmetry": "E (⊥ c)", "relative_intensity": 3, "raman_active": true, "kinetic_energy": "H 98%", "motion": "stretches C–H symmetrically"}, {"frequency_cm-1": 3027, "symmetry": "B (∥ c)", "relative_intensity": 1, "raman_active": true, "kinetic_energy": "H 98%", "motion": "stretches C–H symmetrically"}, {"frequency_cm-1": 3034, "symmetry": "A", "relative_intensity": null, "raman_active": true, "kinetic_energy": "H 97%", "motion": "stretches C–H symmetrically"}, {"frequency_cm-1": 3044, "symmetry": "B (∥ c)", "relative_intensity": 0, "raman_active": true, "kinetic_energy": "H 97%", "motion": "stretches C–H symmetrically"}, {"frequency_cm-1": 3045, "symmetry": "E (⊥ c)", "relative_intensity": 0, "raman_active": true, "kinetic_energy": "H 98%", "motion": "stretches C–H symmetrically"}, {"frequency_cm-1": 3051, "symmetry": "A", "relative_intensity": null, "raman_active": true, "kinetic_energy": "H 97%", "motion": "stretches C–H symmetrically"}, {"frequency_cm-1": 3136, "symmetry": "A", "relative_intensity": null, "raman_active": true, "kinetic_energy": "H 90%", "motion": "stretches C–H antisymmetrically"}, {"frequency_cm-1": 3137, "symmetry": "B (∥ c)", "relative_intensity": 0, "raman_active": true, "kinetic_energy": "H 90%", "motion": "stretches C–H antisymmetrically"}, {"frequency_cm-1": 3137, "symmetry": "E (⊥ c)", "relative_intensity": 1, "raman_active": true, "kinetic_energy": "H 90%", "motion": "stretches C–H antisymmetrically"}, {"frequency_cm-1": 3138, "symmetry": "A", "relative_intensity": null, "raman_active": true, "kinetic_energy": "H 90%", "motion": "stretches C–H antisymmetrically"}, {"frequency_cm-1": 3139, "symmetry": "A", "relative_intensity": null, "raman_active": true, "kinetic_energy": "H 90%", "motion": "stretches C–H antisymmetrically"}, {"frequency_cm-1": 3140, "symmetry": "E (⊥ c)", "relative_intensity": 0, "raman_active": true, "kinetic_energy": "H 90%", "motion": "stretches C–H antisymmetrically"}, {"frequency_cm-1": 3141, "symmetry": "B (∥ c)", "relative_intensity": 0, "raman_active": true, "kinetic_energy": "H 90%", "motion": "stretches C–H antisymmetrically"}, {"frequency_cm-1": 3142, "symmetry": "E (⊥ c)", "relative_intensity": 6, "raman_active": true, "kinetic_energy": "H 90%", "motion": "stretches C–H antisymmetrically"}, {"frequency_cm-1": 3142, "symmetry": "B (∥ c)", "relative_intensity": 3, "raman_active": true, "kinetic_energy": "H 90%", "motion": "stretches C–H antisymmetrically"}, {"frequency_cm-1": 3174, "symmetry": "A", "relative_intensity": null, "raman_active": true, "kinetic_energy": "H 90%", "motion": "stretches C–H antisymmetrically"}, {"frequency_cm-1": 3176, "symmetry": "B (∥ c)", "relative_intensity": 0, "raman_active": true, "kinetic_energy": "H 90%", "motion": "stretches C–H antisymmetrically"}, {"frequency_cm-1": 3176, "symmetry": "E (⊥ c)", "relative_intensity": 3, "raman_active": true, "kinetic_energy": "H 90%", "motion": "stretches C–H antisymmetrically"}]}, "structure": {"cell": {"a": 9.368, "c": 14.181}, "sites": [["N", "2a", 0, 0, 0], ["N", "2c", 0, 0.5, 0.25], ["H", "8g", -0.0265, 0.151, 0.1058], ["H", "8g", 0.0702, 0.8539, 0.8966], ["H", "8g", 0.0628, 0.6414, 0.1445], ["H", "8g", 0.1014, 0.6244, 0.3536], ["H", "8g", 0.0501, 0.283, 0.2343], ["H", "8g", 0.2003, 0.9001, 0.9838], ["Fe", "2b", 0, 0, 0.5], ["Ge", "8g", 0.0684, 0.6797, 0.6603], ["C", "8g", 0.0306, 0.3748, 0.1889], ["C", "8g", 0.06, 0.1146, 0.0609], ["S", "4f", 0, 0.5, 0.5653], ["S", "8g", 0.1152, 0.2461, 0.7479], ["S", "8g", 0.146, 0.1592, 0.421]], "relaxed_in": "r²SCAN+rVV10", "starting_structure": "a calculated one from the Materials Project"}, "ground_state": {"method": "r²SCAN+rVV10", "program": "dft", "energy_above_hull_meV_per_atom": 60, "magnetic_order": "antiferromagnetic"}, "notes_on_the_results": {"notes": ["The Born charges, as means over directions and each element's atoms, are −0.48 for N, 0.09 for H, 1.53 for Fe, 2.66 for Ge, 0.19 for C and −1.48 for S. A line's dipole needn't follow from the mean Born charges, since their principal values run from 1.13 to 1.73 for Fe, from −0.11 to 0.55 for C and from −2.47 to −0.74 for S.", "The polar mode at 32 cm⁻¹ is so soft that it would need more k-points than we allow.", "The lowest vibration at Γ, at 32 cm⁻¹, is too near zero to tell whether the crystal would distort.", "The remaining notes are on the crystal's structure and ground state.", "The spins lie 9.4 Å or more apart and hardly couple, so they would be paramagnetic at all but the lowest temperatures."]}, "run_times": {"this_property": ["r²SCAN+rVV10 finite-difference Γ-point phonons with their ground state (98 atoms, 36 k-points, spin-polarised): 2.9 h on 16 vCPUs (Intel Xeon).", "r²SCAN+rVV10 single point with Berry-phase polarisation, 76 runs (98 atoms, 48 k-points, spin-polarised): 49 s to 7.5 min each on 16 vCPUs, summing to 5.0 h.", "HSE06 single point (98 atoms, 8 k-points, spin-polarised): 7.7 min on 16 vCPUs (Intel Xeon).", "HSE06 DFPT permittivity and Born charges with their ground state (98 atoms, 8 k-points, further k-points of its own for the field's response, spin-polarised): 37 min on 32 vCPUs (Intel Xeon).", "Together these used 148 vCPU-hours."]}}